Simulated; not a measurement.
{"formula": "NH4ScAs2O7", "space_group": "P2_1/c", "property": "point defect", "of": {"defect": "F on O's site", "site": ["O", "4e", 0.1467, 0.5964, 0.019]}, "method": {"name": "HSE06 supercell at one k-point, with the atoms held where r²SCAN left them after a search in PBEsol, and corrected for its size", "program": "VASP 6.6.1, with our DFT code for the band gap and the permittivities, and pydefect 0.10.1 for the correction"}, "notes": ["Only the nearest neighbours are listed, so longer bonds may be left out.", "The remaining notes are on the crystal's structure and ground state.", "The gap in r²SCAN is typically 20 to 30% too narrow, by our tests."], "caution": "Some of these results are doubtful; see the notes after them.", "values": {"host_band_gap_eV": 5.89, "stable_charges": [1, -1], "transition_levels": [{"charges": "+1/-1", "above_valence_band_eV": 3.17, "below_conduction_band_eV": 2.72}]}, "structure": {"cell": {"a": 7.826, "b": 10.795, "c": 8.851, "beta": 107.8}, "sites": [["N", "4e", 0.1793, 0.1552, 0.0542], ["H", "4e", 0.1075, 0.1221, 0.1264], ["H", "4e", 0.0989, 0.2122, -0.0314], ["H", "4e", 0.2113, 0.08, -0.0023], ["H", "4e", 0.2967, 0.1964, 0.1214], ["Sc", "4e", 0.238, 0.6055, 0.2591], ["As", "4e", 0.1321, 0.5937, 0.8298], ["As", "4e", 0.4411, 0.6332, 0.6915], ["O", "4e", 0.0054, 0.5153, 0.2749], ["O", "4e", 0.0822, 0.7315, 0.741], ["O", "4e", 0.1467, 0.5964, 0.019], ["O", "4e", 0.306, 0.6121, 0.5075], ["O", "4e", 0.3435, 0.5493, 0.8156], ["O", "4e", 0.3582, 0.0691, 0.776], ["O", "4e", 0.4591, 0.7199, 0.2565]], "relaxed_in": "r²SCAN", "starting_structure": "a measured one from the Crystallography Open Database"}, "ground_state": {"method": "r²SCAN", "program": "our DFT code", "energy_above_hull_meV_per_atom": 20, "magnetic_order": "none"}, "notes_on_the_results": {"notes": ["The perfect crystal gains by a distortion that a defect or a carrier set off in another calculation, so it is probably unstable at 0 K, and these numbers are for the undistorted form.", "Charges from +1 to −1 were calculated, in a supercell of 120 atoms whose images lie 9.9 Å apart. There, at one mean-value k-point, away from Γ, VASP relaxed 14 defect structures with PBEsol, and then, with r²SCAN, the best at each charge that the defect held. A relaxation stops, often at its first step in the second functional, once it is predicted to gain under 4 meV more in the first or 8 meV in the second, and that gain is counted. One that runs out of steps may have up to 50 meV left. The size correction (after Kumagai and Oba) uses a static permittivity of 7.8 to 8.7 by axis. Of three sites it is on the one that is lowest at a charge of +1, by 0.05 and 0.13 eV in PBEsol. Its other charges were started only there, and on another site its levels may differ. Of the seven sites that O has, only three were calculated.", "VASP then ran HSE06 on three of the defect's structures and on the perfect cell, with the atoms held. Those are the states that were stable in r²SCAN or might become so, and the hybrid hasn't tested any other charge. The valence-band top is the perfect cell's highest level, moved by r²SCAN's step from its k-point to the true top, and the gap of 5.9 eV is HSE06's by our DFT code.", "As the Fermi level rises through the gap, the defect's charge goes from +1 to −1. (+1/−1) lies 3.17 eV above the valence-band top and 2.72 eV below the conduction-band bottom. It takes more than one electron at once (negative U), and there the charge 0 lies 0.51 eV higher.", "Counting from the valence-band top, the study from r²SCAN's energies, in the same gap, has (+1/−1) at 3.02 eV.", "At a charge of +1, it has 1 As at 1.75 Å and 1 Sc at 2.28 Å, where O had 1 As at 1.64 Å and 1 Sc at 2.03 Å. At a charge of −1, it has 1 H at 1.56 Å and 1 Sc at 1.99 Å, where O had 1 As at 1.64 Å and 1 Sc at 2.03 Å (of which 1 As is now 2.56 Å away), and lies 1.2 Å off the site, and 2 O atoms have moved 0.9 to 1.0 Å away from the defect's site.", "At a charge of −1 at least one starting structure didn't settle, or rearranged the whole cell, and is left out.", "HSE06 often makes so wide a gap too narrow, by a few tenths of an eV or, in the widest, by over 2 eV, so levels may lie further from one edge or both than is given, and one just inside the true gap may be missed.", "The remaining notes are on the crystal's structure and ground state.", "Learned potentials relaxed some other structures of this formula and put them higher, and DFT didn't calculate them, so one may still be lower."], "on_the_method": {"known_error": "Twenty donors' levels were 0.13 eV from measured ones on average, but the eight deeper than 0.1 eV were 0.3 off and the worst 1.2."}}, "run_times": {"this_property": ["Our DFT code, r²SCAN single point, 2 runs (60 atoms): 6 s (16 k-points) and 25 s (60 k-points) on 16 vCPUs.", "Our DFT code, HSE06 single point (60 atoms, 8 k-points): 3.4 min on 32 vCPUs (Intel Xeon).", "Our DFT code, r²SCAN single point with band energies (60 atoms, 36 k-points, bands at 4 k-points): 23 s on 16 vCPUs (Intel Xeon).", "Our DFT code, r²SCAN DFPT Γ-point phonons, permittivity and Born charges with their ground state (60 atoms, 16 k-points, further k-points of its own for the field's response): 6.0 min on 16 vCPUs (Intel Xeon).", "pydefect, finite-size charge corrections, 15 runs: 2 to 5 s each on 4 vCPUs, summing to 41 s.", "Its runs, timed or not, include those on the perfect crystal, and the semilocal search for the defect's structures."]}}